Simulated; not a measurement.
{"formula": "Ca4Cu5P6", "space_group": "Cmcm", "property": "band gap", "method": {"name": "HSE06, without phonons or spin–orbit coupling", "program": "dft", "known_error": "In our tests HSE06 closed several narrow gaps, of up to 0.3 eV, and an optical one of 0.75 eV. A zero can also be false where the real crystal has a lower symmetry."}, "structure": {"cell": {"a": 3.979, "b": 17.57, "c": 15.186}, "sites": [["Ca", "8f", 0, 0.017, 0.1211], ["Ca", "8f", 0, 0.1767, 0.5688], ["Cu", "4c", 0, 0.1455, 0.25], ["Cu", "4c", 0, 0.2956, 0.25], ["Cu", "4c", 0, 0.4396, 0.25], ["Cu", "8f", 0, 0.3539, 0.615], ["P", "4c", 0, 0.5694, 0.25], ["P", "4c", 0, 0.8782, 0.25], ["P", "8f", 0, 0.2155, 0.1215], ["P", "8f", 0, 0.4373, 0.0081]], "relaxed_in": "r²SCAN", "starting_structure": "a calculated one from the Alexandria database"}, "values": {"band_gap_eV": 0.0}, "ground_state": {"method": "r²SCAN", "program": "dft", "energy_above_hull_meV_per_atom": 50, "band_gap_eV": 0.0, "magnetic_order": "none"}, "run_times": {"this_property": ["HSE06 single point with band energies (30 atoms, 40 k-points, bands at 10 k-points): 1.9 min on 32 vCPUs (Intel Xeon)."]}}